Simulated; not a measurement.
{"formula": "Mg3Ni5O8", "space_group": "R-3m", "property": "relaxed structure and formation energy", "method": {"name": "r²SCAN+U (U = 2.4 eV on Ni)", "program": "dft", "known_error": "On oxides and halides with a U in our tests, it missed measured formation enthalpies by 0.03 eV per atom and volumes by 1% on average. Its competing phases and elements may have used any of our builds. Put on one zero, their energies agreed within 0.13 meV per atom in nine of ten, but about one magnetic run in fifty ended in another state."}, "notes": ["A learned potential took the relaxation's first steps, and DFT finished it. No distortion of lower symmetry was looked for, except any that an order of spins or orbitals brings, so the crystal may be unstable against one.", "The hull is built from a list of measured and predicted phases of these elements, in the same method. Most of those were relaxed by a learned potential and then loosely by DFT, which in a few left the potential's cell as it was.", "The energies of the metals with a U, and of O₂, F₂ and Cl₂, each have a shift that is fitted to measured formation enthalpies.", "A label such as Ni1 counts that element's sites, in the structure's order.", "The formation energy is relative to hcp Mg, Ni's fitted energy and O₂'s fitted energy.", "Our list of phases has no other structure of this formula, so none was compared.", "In our tests on oxides of divalent Mn or Ni, the gap in r²SCAN with a U was mostly too narrow, by up to 1.8 eV.", "r²SCAN+U can choose the wrong magnetic order, or give one to a crystal that really has none."], "values": {"formation_energy_eV_per_atom": -1.918, "energy_above_hull_meV_per_atom": 9, "band_gap_eV": 3.45, "gap_is_direct": false, "least_direct_gap_eV": 3.76, "density_g_per_cm3": 5.56, "volume_Å3_per_atom": 9.23, "magnetic_order": "ferrimagnetic", "kind_of_order_is_decided_in_this_method": true, "net_moment_μB_per_formula_unit": 6.0, "dimensions_of_bonding": 3, "is_polar": false, "nearest_neighbours_Å": {"Mg–O": 2.09, "Ni–O": 2.1}, "neighbours": {"Mg": "6 O at 2.09 Å [MgO₆ octahedron]", "Ni1": "6 O at 2.10 Å [NiO₆ octahedron]", "Ni2": "6 O at 2.10 Å [NiO₆ octahedron]", "Ni3": "6 O (4 at 2.10 and 2 at 2.11 Å) [NiO₆ octahedron]", "O1": "3 Mg at 2.09 Å and 3 Ni at 2.11 Å", "O2": "2 Mg at 2.09 Å and 4 Ni at 2.10 Å"}, "shortest_distances_of_other_pairs_Å": {"Mg–Ni": 2.96, "Ni–Ni": 2.96, "Mg–Mg": 2.97}, "lowest_mixture_of_other_formulas": [{"formula": "MgNi3O4", "space_group": "Pm-3m", "share_of_atoms": 0.75, "formation_energy_eV_per_atom": -1.7, "structure_is_from": "our own calculations"}, {"formula": "Mg3NiO4", "space_group": "Pm-3m", "share_of_atoms": 0.25, "formation_energy_eV_per_atom": -2.607, "structure_is_from": "the Materials Project"}], "energy_above_that_mixture_meV_per_atom": 9}, "structure": {"cell": {"a": 5.945, "c": 14.472}, "sites": [["Mg", "9d", 0.5, 0, 0.5], ["Ni", "3a", 0, 0, 0], ["Ni", "3b", 0, 0, 0.5], ["Ni", "9e", 0.5, 0, 0], ["O", "6c", 0, 0, 0.2488], ["O", "18h", 0.1662, 0.8338, 0.0838]], "relaxed_in": "r²SCAN+U (U = 2.4 eV on Ni)", "before_relaxation": {"source": "a calculated one from the Alexandria database", "space_group": "R-3m", "cell": {"a": 5.993, "c": 14.596}, "sites": [["Mg", "9d", 0.5, 0, 0.5], ["Ni", "3a", 0, 0, 0], ["Ni", "3b", 0, 0, 0.5], ["Ni", "9e", 0.5, 0, 0], ["O", "6c", 0, 0, 0.2489], ["O", "18h", 0.1663, 0.8337, 0.0837]]}}, "notes_on_the_results": {"notes": ["Through its 6 O, Mg shares edges with 4 Mg and 8 Ni, and corners with 6 Ni. Through their 6 O, Ni1 and Ni2 each share edges with 6 Mg and 6 Ni, and corners with 6 Ni (Ni–O–Ni 180°). Through its 6 O, Ni3 shares edges with 4 Mg and 8 Ni, and corners with 6 Mg.", "The relaxed crystal is itself among the listed phases, one from Alexandria.", "Occupations of the d shells' natural orbitals, out of 1 for each spin, with U = 2.4 eV on Ni: Ni1, majority 1.00 × 3, 0.99 × 2 and minority 1.00 × 3, 0.16 × 2; Ni2, majority 1.00 × 3, 0.99 × 2 and minority 1.00 × 3, 0.16 × 2; Ni3, majority 1.00 × 5 and minority 1.00 × 3, 0.15 × 2.", "The band gap runs from the top of the valence bands at Γ in the majority spin to the bottom of the conduction bands at the zone-boundary point k = (0, 0.5, 1) in the other. The least direct gap within one spin lies at Γ. Here k is in the reciprocal axes of the conventional cell."]}, "run_times": {"relaxation_and_ground_state": ["The learned potential PET-OMat, first guess at the structure, which DFT may not use (16 atoms): 9 s on 4 vCPUs (Intel Xeon).", "r²SCAN+U single point, 12 runs: from 6 s (16 atoms, 4×4×4 k-mesh, light settings) to 26 s (32 atoms, 32 k-points, spin-polarised, light settings) on 4 vCPUs, summing to 2.9 min.", "r²SCAN+U single point, 2 runs (16 atoms, 7×7×7 k-mesh, spin-polarised): 9 s each on 16 vCPUs (AMD EPYC).", "r²SCAN+U relaxation (16 atoms, 4×4×4 k-mesh, spin-polarised, 5 steps): 7 s on 16 vCPUs (AMD EPYC).", "r²SCAN+U single point with band energies, 3 runs (16 atoms, 7×7×7 k-mesh, spin-polarised): from 8 s (bands at 30 k-points) to 16 s (bands at 62 k-points) on 16 vCPUs (AMD EPYC), summing to 32 s.", "Together these used 27 vCPU-minutes."]}}